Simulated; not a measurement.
{"formula": "NiPO4", "space_group": "Pnma", "property": "plasma frequency and Fermi velocity", "method": {"name": "r²SCAN+U (U = 2.4 eV on Ni)", "program": "The DFT code and BoltzTraP2 26.3.1", "known_error": "In our tests on 28 metals, its plasma frequencies missed the measured ones by 13% in the median and were mostly too high, most of all in the magnets Fe and FeSn, at 1.7 and 2.6 times the measured."}, "notes": ["BoltzTraP2 interpolated the bands from 360 irreducible k-points. The sums over the Fermi surface are at 300 K, without spin–orbit coupling. The plasma frequency is Drude's, unscreened. All electrons are taken to have one mean free path λ, which isn't calculated. Correlations that make electrons heavier are left out.", "These figures depend on the U, and this method can leave a real Mott insulator metallic.", "These are the figures of the magnetic order that is given, and can change much with that order.", "The remaining notes are on the crystal's structure and ground state.", "r²SCAN+U can choose the wrong magnetic order, or give one to a crystal that really has none."], "caution": "The crystal's structure or ground state is in some doubt; see the notes after the results.", "structure": {"cell": {"a": 9.573, "b": 5.632, "c": 4.675}, "sites": [["Ni", "4c", 0.2274, 0.25, 0.0652], ["P", "4c", 0.4102, 0.25, 0.6137], ["O", "4c", 0.0664, 0.25, 0.8273], ["O", "4c", 0.3902, 0.25, 0.2915], ["O", "8d", 0.1639, 0.5389, 0.2701]], "relaxed_in": "r²SCAN+U (U = 2.4 eV on Ni)", "starting_structure": "a calculated one from the Alexandria database"}, "values": {"plasma_frequency_eV": 0.97, "rms_fermi_velocity_1e5_m_per_s": 1.77, "resistivity_times_mean_free_path_1e-16_ohm_m2": 103, "lowest_plasma_frequency_eV": 0.63, "highest_plasma_frequency_eV": 1.22, "resistivity_times_mean_free_path_along_best_axis_1e-16_ohm_m2": 68.8, "resistivity_times_mean_free_path_along_worst_axis_1e-16_ohm_m2": 195, "spin_polarisation_of_current_percent": 100}, "ground_state": {"method": "r²SCAN+U", "program": "dft", "energy_above_hull_meV_per_atom": 149, "magnetic_order": "ferromagnetic"}, "notes_on_the_results": {"notes": ["The plasma frequency is 1.22 eV along b, 0.98 along a and 0.63 along c, with a root mean square of 0.97.", "The resistivity times λ is 68.8 × 10⁻¹⁶ Ω m² along b, 106 along a and 195 along c, with a harmonic mean of 103.", "The mean plasma frequency is 0.97 eV for the majority spin and 0.05 eV for the minority spin, which add in squares. In these sums the two spins have 0.12 and 0.00 states per eV and atom. With one relaxation time, the current's spin polarisation is 100%, in favour of the majority spin.", "The remaining notes are on the crystal's structure and ground state.", "Another structure of this formula, one from the Materials Project in space group P2_1/m, lies 25 meV per atom below the crystal.", "The crystal comes out as a metal with its U, which suits insulators: a U favours moments, and an order of charges or orbitals that would open a gap can be missed."]}, "run_times": {"this_property": ["r²SCAN+U single point with band energies, 5 runs (24 atoms, 378 k-points, spin-polarised): from 40 s (bands at 69 k-points) to 1.9 min (bands at 320 k-points) on 16 vCPUs (AMD EPYC), summing to 5.8 min.", "BoltzTraP2, band interpolation and Boltzmann transport, 3 runs (24 atoms, 14 bands): from 3 s (69 irreducible k-points) to 6 s (360 irreducible k-points) on 4 vCPUs, summing to 12 s.", "Together these used 94 vCPU-minutes."]}}